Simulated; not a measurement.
{"formula": "Sr2CoTiO6", "space_group": "P4/mmm", "property": "optical response and colour of a metal", "method": {"name": "r²SCAN+U (U = 2.3 eV on Co and 1.4 eV on Ti)", "program": "dft", "known_error": "In our tests on 21 metals, its reflectance near 633 nm missed the measured one by 4 percentage points in the median, but by 19 to 28 in copper, TiN and AuAl₂, and in an earlier test by 38 in VN."}, "notes": ["The spectrum is that of independent particles, without local fields or spin–orbit coupling. The free electrons' damping isn't calculated, but taken as 0.1 eV. The transitions between bands are smeared by 0.1 eV, and their lifetimes, which would smooth peaks and dips, are left out.", "A reflectance is a flat surface's at normal incidence, and the colour is that of its mirror reflection in daylight. They and ε are means over polarisations. The film is free-standing and has that mean ε, and the sunlight is AM1.5G. The sphere is far smaller than the wavelength, and a value for a range is a mean over photon energy. The dip is the lowest clear local minimum from 390 to 750 nm, and its place is only rough.", "These are the figures of the magnetic order that is given, and can change much with that order. The plasma energy and colour can be far off if the moments are false.", "The lowest plasmon is taken as the first energy at which ε₁ rises through zero with an ε₂ under 2, or under 5 if that zero is sharp.", "The remaining notes are on the crystal's structure and ground state.", "r²SCAN+U can choose the wrong magnetic order, or give one to a crystal that really has none."], "caution": "The crystal's structure or ground state is in some doubt; see the notes after the results.", "structure": {"cell": {"a": 3.906, "c": 7.613}, "sites": [["Sr", "2g", 0, 0, 0.2383], ["Co", "1c", 0.5, 0.5, 0], ["Ti", "1d", 0.5, 0.5, 0.5], ["O", "2e", 0, 0.5, 0.5], ["O", "2f", 0, 0.5, 0], ["O", "2h", 0.5, 0.5, 0.2437]], "relaxed_in": "r²SCAN+U (U = 2.3 eV on Co and 1.4 eV on Ti)", "starting_structure": "a guess, made by putting other elements into a known structure and scaling its cell"}, "values": {"unscreened_plasma_energy_of_free_electrons_eV": 2.2, "polarisation_of_plasmon_and_onset": "none, as they are those of the mean ε", "lowest_plasmon_eV": null, "interband_onset_eV": null, "reflectance_percent": {"450 nm": 15, "550 nm": 29, "633 nm": 33, "650 nm": 33}, "permittivity_at_633_nm": {"ε1": 4.2, "ε2": 8.1}, "dip_in_reflectance": {"wavelength_nm": 420, "reflectance_percent": 10}, "interband_ε2": {"0.5 eV": 3.7, "0.75 eV": 3.2, "1 eV": 3.4, "1.25 eV": 3.9, "1.5 eV": 3.7, "2 eV": 7.9, "3 eV": 1.8, "5 eV": 4.3}, "colour_CIELAB": {"L*": 61, "a*": -4, "b*": 23, "C*": 24}, "sunlight_absorbed_by_an_opaque_piece_percent": 73, "daylight_through_a_10_nm_film_percent": 54, "width_of_hyperbolic_range_eV": 0.0, "absorption_of_a_small_sphere_in_water_um2_per_um3": {"400 to 700 nm": 20, "700 to 1350 nm": 6.3}, "mean_interband_ε2_from_800_to_2500_nm": 3.5}, "ground_state": {"method": "r²SCAN+U", "program": "dft", "energy_above_hull_meV_per_atom": 48, "magnetic_order": "ferromagnetic"}, "notes_on_the_results": {"notes": ["The mean ε₁ first rises through zero at 0.74 eV, but with an ε₂ of 4.3 that is too damped to count as a plasmon. With such a loss a zero counts only if its width is under a fifth of its energy, and this one's width is 0.38 eV. The mean ε has no plasmon up to 24 eV.", "Up to 8 eV, the mean ε₂ of the transitions between bands has local peaks of 8.0 at 1.9 eV and 6.2 at 4.6 eV. It is already over 1 at 0.3 eV, the lowest energy that is looked at, so no onset is given.", "Between 0.5 and 5 eV, a small sphere of it in water absorbs with its most prominent peak at 2.56 eV, where its cross-section for each volume is 32 μm² per μm³ and ε is −1.3 + 5.0i for the polarisation that absorbs most. By 5 eV that cross-section has risen further, to 50. The sphere's plasmon needs ε₁ near −3.5 and a small ε₂.", "From 2.39 eV to 2.72 eV, ε₁ is negative for one polarisation and positive for another, and that is the widest of several such stretches. But to count as hyperbolic it has to be larger in size than ε₂ in both, and no such range is 0.05 eV wide. Within that stretch it comes nearest at 2.52 eV, where ε is 1.2 + 3.3i across c and −1.6 + 5.9i along c.", "The remaining notes are on the crystal's structure and ground state.", "The Co ions lie on a symmetry axis and, by a rough count from the net moment, may have their d level partly filled, and no run started from a Jahn–Teller distortion that alternates from ion to ion. So r²SCAN+U could have missed a gap that needs such a distortion, or an order of the orbitals or charges.", "The crystal comes out as a metal with its U, which suits insulators: a U favours moments, and an order of charges or orbitals that would open a gap can be missed."]}, "run_times": {"this_property": ["r²SCAN+U single point with independent-particle optics (10 atoms, 784 k-points, 196-point k-mesh for the optics, 104 bands, k·p interpolation between the k-points, spin-polarised): 2.7 min on 4 vCPUs (Intel Xeon)."]}}